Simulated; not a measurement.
{"property": "XPS core-level shifts at a defect", "host": "α-quartz SiO₂", "formula": "SiO2", "space_group": "P3_221", "defect": "a vacancy of O next to a vacancy of O", "symbol": "v_O–v_O(0)", "charge": 0, "series": ["Core-level shifts of the host's atoms around native defects in α-quartz SiO₂"], "method": "Every value is calculated by DFT, and not measured, in the plane-wave PAW program VASP 6.6.1. The cell has 144 sites, on a lattice from r²SCAN in our DFT code, with one mean-value k-point, a cutoff of 410 eV and the PAW files O and Si_GW. The start is the lowest state of this charge in an earlier search of many sites, shapes and spins, in r²SCAN and HSE06. Its relaxation is in the meta-GGA r²SCAN, as a closed shell. That state's bonds, charges and core levels are used to choose at most three atoms, within 5.5 Å of the defect. On that structure, r²SCAN, the screened hybrid HSE06 and the GGA PBEsol give each one's binding energy as the difference of two total energies (ΔSCF), without and with a whole core hole. Its electron leaves the cell, the valence electrons relax, and the atoms and the other core electrons are held. The hole has no spin, and there is no spin–orbit coupling. Such an energy holds a constant of the PAW file, so only its shift is given, from a reference in the same supercell. Our own code aligns each cell with the perfect one by its far atoms' core levels, and takes out the potential of a charged defect's images, as Kumagai and Oba's point charges (Phys. Rev. B 89, 195205) in the crystal's calculated static permittivity. Bader charges are from critic2, with the smooth valence density summed in the whole density's basins, so they can differ from all-electron ones. The warm-ups start from neutral atoms' density, which in a charged cell draws a harmless warning from VASP's mixer (BRMIX).", "definitions": "A positive shift is to a higher binding energy. It's that between two peaks of one sample, with one Fermi level, in the limit of few defects. A defect that moves the Fermi level also moves all the peaks together, which isn't counted. A charged defect's own potential is counted, with no screening by free carriers or by a nearby defect of the other sign. The initial-state part is from the Kohn–Sham core level in the ground state, and the screening part is the rest, which is negative where the electrons screen the hole better than at the reference. The final state is the one that an SCF with a closed shell reached, and there are no satellites, widths or intensities. Few atoms lie beside a dilute defect, so a shift doesn't show that its peak could be seen. A small v is a vacancy.", "lab_check": "This method missed its lab check, whose mark was a mean miss of 25%. On 36 shifts of a host's atom with one or two known bonds changed, r²SCAN's mean miss was 0.63 eV, or 56% of the measured shifts' mean size (59% in HSE06 and 52% in PBEsol). Of the 34 that were measured at 0.3 eV or more, it gave 33 the right sign and 1 almost no shift, but it gave the smaller shift of Si–H in silicon the wrong sign. All are lines of O, C, Si, Ge or As, so no metal's line was checked, and none was measured at a lone defect in a bulk crystal. They are of the same bond at a surface, at an interface or in a film, where its strain, screening and charge differ. Our shift was too large in 13 of the 14 where our defect was charged (mostly O–H), and too small in 15 of the 22 where it was neutral. On 6 shifts between two forms of a guest, mostly in heavily doped or implanted samples, r²SCAN's mean miss was 2.55 eV (89%), with every sign right. Most of that miss is from two shifts in SiO₂ between forms of opposite charge, which it made about 2.5 times too large.", "known_error": "In our tests in r²SCAN, a cell about twice as large moved 35 shifts at 16 charged defects by a mean 0.02 eV (1.5% of their mean size) and at most 0.08, and 12 shifts at 6 neutral ones by a mean 0.04 eV (6%) and at most 0.15, at a deep defect in silicon. A cutoff of 600 eV with harder PAW files for the light elements moved 20 shifts by a mean 0.01 eV (0.7%). Like atoms' core levels in the perfect cells differ by up to 0.04 eV, and mostly by under 0.01, so a shift of under 0.1 eV means little. Searching 61 defects again, with three times the random moves, found a lower state at 7 of their 183 stable charges (4%).", "notes": ["Any electrons in the empty site are counted in its neighbours' Bader charges, and can be shared out unevenly among like atoms, so only their sum is reliable.", "In our tests on a few gas molecules, the frozen core of this PAW file for Si made Si 2p shifts about 10% larger than all-electron ΔSCF's in PySCF with bonds to F or Cl, and about 20% with bonds to O."], "lines": [{"line": "Si 2p", "atom": "Si4", "which": "the Si whose bonds the defect changes most, or one of several such, which is on or near a site of its own, 1.4 Å from the nearest part of the defect", "neighbours_in_r²SCAN": "3 O at 1.63 to 1.64 Å and 1 Si at 2.40 Å", "Bader_charge_in_r²SCAN_e": 2.42, "against": "the line of Si in the perfect crystal", "shift_eV": {"r²SCAN": -0.68, "HSE06": -0.63, "PBEsol": -0.58}, "agreement_between_methods": "The three methods agree on the sign. They span 0.10 eV, or 16% of their mean size.", "parts_in_r²SCAN_eV": {"initial_state": -0.19, "screening": -0.49}, "alignment_and_images_included_in_r²SCAN_eV": -0.05, "reference_sites_in_r²SCAN": [{"neighbours": "4 O at 1.61 to 1.62 Å", "Bader_charge_e": 3.23}]}, {"line": "O 1s", "atom": "O20", "which": "of the O at and around the defect, the one with the largest initial-state shift, which is on or near a site of its own, 5.3 Å from the nearest part of the defect", "neighbours_in_r²SCAN": "2 Si at 1.61 Å", "Bader_charge_in_r²SCAN_e": -1.62, "against": "the line of O in the perfect crystal", "shift_eV": {"r²SCAN": -0.08, "HSE06": -0.07, "PBEsol": -0.06}, "agreement_between_methods": "The three methods agree that it's within 0.1 eV of zero. They span 0.02 eV.", "parts_in_r²SCAN_eV": {"initial_state": -0.1, "screening": 0.02}, "alignment_and_images_included_in_r²SCAN_eV": -0.05, "reference_sites_in_r²SCAN": [{"neighbours": "2 Si at 1.61 to 1.62 Å", "Bader_charge_e": -1.62}]}], "structure_in_r²SCAN": {"shape": "A 2-fold site of O is empty. A 2-fold site of O is empty. The two empty sites are 3.40 Å apart. Of the host's other atoms, these have drawn together: Si–Si from 3.06 to 2.40 Å and Si–Si from 3.06 to 2.37 Å.", "largest_force_eV_per_Å": 0.02, "triplet_above_the_closed_shell_at_this_structure_and_k_point_eV": 5.98, "nearest_and_most_shifted_atoms": {"columns": "atom, x, y and z (Å from the defect's middle), Bader charge (e), and initial-state shift (eV; O 1s and Si 2p) from its own site in the perfect crystal, or for one of the defect's own atoms from its reference", "rows": ["Si1 -0.836 -0.919 1.578 +2.46 -0.15", "Si2 0.770 0.972 -1.659 +2.45 -0.23", "Si3 1.785 -0.638 -0.240 +2.44 -0.18", "Si4 -2.783 -0.787 0.180 +2.42 -0.19", "O5 0.545 -1.042 0.737 -1.62 +0.00", "O6 -0.106 2.085 -0.868 -1.63 +0.06", "O7 3.121 -0.428 0.675 -1.62 +0.07", "O8 -0.625 0.209 2.747 -1.62 +0.05", "O9 -2.704 -1.890 -1.023 -1.62 -0.03", "O10 -3.281 0.589 -0.556 -1.62 +0.02", "O11 1.638 1.701 -2.828 -1.62 +0.07", "O12 -1.066 -2.341 2.362 -1.61 -0.02", "O13 -0.321 0.007 -2.400 -1.61 -0.05", "O14 2.055 -1.895 -1.238 -1.62 -0.05", "O15 -3.936 -1.280 1.220 -1.62 -0.06", "O16 1.426 1.796 2.381 -1.62 +0.01", "Si17 0.432 1.178 3.504 +3.23 +0.12", "Si18 4.230 -0.966 1.735 +3.23 +0.14", "Si19 -4.281 1.143 -1.716 +3.23 +0.10", "O20 2.067 -2.054 4.357 -1.62 -0.10"]}, "primitive_cell_Å": ["4.9192 0.0000 0.0000", "-2.4596 4.2602 0.0000", "0.0000 0.0000 5.4160"], "supercell_matrix": [[-2, 1, 0], [-2, -3, 0], [2, 1, 2]], "nearest_image_Å": 13}, "run_times": ["r²SCAN relaxation in VASP, with core levels and a triplet's single point (142 atoms): 1,211 s on 16 vCPUs (Intel Xeon).", "r²SCAN relaxation of the perfect cell in VASP, with core levels and Bader charges (144 atoms): 271 s on 16 vCPUs (Intel Xeon).", "r²SCAN single point in VASP, and its Bader charges in critic2, 2 runs (142 to 144 atoms): 191 to 209 s each on 16 vCPUs (AMD EPYC, Intel Xeon).", "r²SCAN single points without a core hole and with each, in VASP, from a semilocal warm-up, 3 runs (142 to 144 atoms): 248 to 303 s each on 16 vCPUs (AMD EPYC, Intel Xeon).", "HSE06 single point without a core hole, in VASP, from a semilocal warm-up, 2 runs (142 to 144 atoms): 608 to 765 s each on 16 vCPUs (AMD EPYC).", "HSE06 single point with a core hole, in VASP, from a semilocal warm-up, 4 runs (142 to 144 atoms): 718 to 1,044 s each on 16 vCPUs (AMD EPYC).", "PBEsol single points without a core hole and with each, in VASP, from a semilocal warm-up, 3 runs (142 to 144 atoms): 152 to 157 s each on 16 vCPUs (AMD EPYC).", "PBEsol single point without a core hole, in VASP, from a semilocal warm-up (144 atoms): 74 s on 16 vCPUs (Intel Xeon)."]}